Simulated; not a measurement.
{"material": "amorphous Sr₀.₇Ti₀.₃O₁.₃ on 3C-SiC", "family": "amorphous insulators on silicon, germanium and other cubic channels", "design": {"channel": "3C-SiC", "host": "Sr", "guest": "Ti", "share": 0.3, "nitrogen": 0}, "what": "one periodic stack of amorphous Sr₀.₇Ti₀.₃O₁.₃ and 3C-SiC(001), with two interfaces", "formula": "Sr25Ti11C60O67Si70", "method": "A stack is periodic, with two abrupt interfaces on 3C-SiC(001), and has no native oxide, interlayer, hydrogen or fixed charge. Both of the channel's faces end in Si. The insulator has just enough extra anions to take the electrons of the faces' cut bonds. The insulator was melted and quenched between the faces by the learned potential PET-MAD, with every mass set to 25 u, under restraints that keep the channel whole, its back bonds free of anions, the anions apart and the film unpolarised. Then r²SCAN relaxed it for up to about eight steps at one k-point, with the channel's inner planes held, and lined up the two sides by the potentials at their atoms. The insulator's edges are medians over 6 cells of the glass alone, which PET-MAD quenched and r²SCAN relaxed. They are from PBE0 with 1/ε∞ of exact exchange, in one snapshot of PET-MAD's zero-point and 300 K vibrations. The channel's edges are HSE06's at r²SCAN's lattice, with the valence edge raised as spin–orbit coupling raises r²SCAN's. The code is our DFT code, but for the channel's lattice and spin–orbit shift and the glass's ε∞, which are VASP's.", "check_against_measurements": {"summary": "This method failed its check, against internal photoemission from one group on 12 channels and photoemission from seven groups on silicon. Between channels, a change in the insulator's conduction edge over the channel's valence edge was 0.68 eV off (root mean square), where 0.5 was allowed and predicting no change gives 0.70. A change of insulator was 0.69 eV off for electrons, against 0.64, and 0.87 for holes, against 0.92. Without silica, both were about twice as far off as predicting no change. Against internal photoemission, the conduction edges of insulators other than silica lay 0.5 eV too low on silicon, on average, and 0.5 eV too high on germanium. Barriers for holes were 0.7 eV too high on average, and Al₂O₃'s and HfO₂'s on silicon 0.9 to 2.3 eV too high. Nine of the alloy channels weren't compared, SiGe among them. The channel's gap, which the barrier for electrons subtracts, is unchecked, as are the density, the permittivity and the bonds.", "properties": {}}, "caveats": ["The potential feels no long-range field, and it sets where the ions near the interface end up, and so the interface's dipole. Melting eight pairs again in r²SCAN moved their mean barriers by up to 0.7 eV, and the standard errors leave that out.", "A stack has a gap if r²SCAN gives it over 0.3 eV at its one k-point. The others are averaged in, and the mean is unsound if they are the majority.", "By our own rule, a cell is partly crystallised if its cations' strongest Bragg peak is over half a perfect crystal's. Glassy ones have 0.15 to 0.4 of it, and some lie between.", "The hybrid's gaps of these glasses can miss those of real films by about 2 eV either way. Silica's is 9.9 eV against a measured 8.9 (Afanas'ev and Stesmans, 2000)."], "this_stack": {"electron_barrier_ev": 2.427, "hole_barrier_ev": 0.807, "r2scan_gap_at_one_k_point_ev": 2.112}, "mean_of_all_stacks": {"electron_barrier_ev": 2.856, "hole_barrier_ev": 0.379, "percent_with_a_gap": 100.0}, "partly_crystallised": false, "strongest_bragg_peak_of_the_cations": 0.248, "mean_atom_of_the_channel_faces": {"bonds_to_insulator_anions": 2.0, "bonds_to_insulator_cations": 0.0, "bonds_along_the_face": 0.0, "share_with_under_four_bonds": 0.0}, "largest_force_left_ev_angstrom": 0.233, "quench_ps": 13.8, "structure_from_learned_potential": {"lattice_angstrom": [[8.708, 4.354, 0.0], [-4.354, 8.708, 0.0], [0.0, 0.0, 32.916]], "sites_fractional": [["Si", 0.0248, 0.0105, 0.4025], ["Si", 0.3128, 0.1043, 0.3918], ["Si", 0.2324, 0.4015, 0.4024], ["Si", 0.5127, 0.5065, 0.3898], ["Si", 0.3793, 0.794, 0.3923], ["Si", 0.6625, 0.8902, 0.4014], ["Si", 0.5878, 0.1952, 0.3914], ["Si", 0.8689, 0.3004, 0.4007], ["Si", 0.799, 0.6015, 0.3944], ["Si", 0.094, 0.6978, 0.3957], ["C", 0.2565, 0.2568, 0.3633], ["C", 0.3472, 0.9487, 0.361], ["C", 0.4463, 0.6509, 0.3605], ["C", 0.5514, 0.3501, 0.3604], ["C", 0.6441, 0.0418, 0.3638], ["C", 0.743, 0.7539, 0.3654], ["C", 0.847, 0.4484, 0.364], ["C", 0.9496, 0.1539, 0.3689], ["C", 0.0471, 0.8545, 0.3661], ["C", 0.1516, 0.5441, 0.3667], ["Si", 0.0995, 0.2043, 0.3324], ["Si", 0.1954, 0.9005, 0.3299], ["Si", 0.2959, 0.5971, 0.3298], ["Si", 0.3999, 0.3015, 0.3288], ["Si", 0.4986, 0.9972, 0.3291], ["Si", 0.5992, 0.7022, 0.3295], ["Si", 0.702, 0.3997, 0.329], ["Si", 0.8005, 0.0968, 0.3325], ["Si", 0.8966, 0.8039, 0.3321], ["Si", 0.0014, 0.4962, 0.3318], ["C", 0.15, 0.05, 0.2976], ["C", 0.45, 0.15, 0.2976], ["C", 0.35, 0.45, 0.2976], ["C", 0.65, 0.55, 0.2976], ["C", 0.55, 0.85, 0.2976], ["C", 0.85, 0.95, 0.2976], ["C", 0.75, 0.25, 0.2976], ["C", 0.05, 0.35, 0.2976], ["C", 0.95, 0.65, 0.2976], ["C", 0.25, 0.75, 0.2976], ["Si", 0.0, 0.0, 0.2646], ["Si", 0.3, 0.1, 0.2646], ["Si", 0.2, 0.4, 0.2646], ["Si", 0.5, 0.5, 0.2646], ["Si", 0.4, 0.8, 0.2646], ["Si", 0.7, 0.9, 0.2646], ["Si", 0.6, 0.2, 0.2646], ["Si", 0.9, 0.3, 0.2646], ["Si", 0.8, 0.6, 0.2646], ["Si", 0.1, 0.7, 0.2646], ["C", 0.25, 0.25, 0.2315], ["C", 0.35, 0.95, 0.2315], ["C", 0.45, 0.65, 0.2315], ["C", 0.55, 0.35, 0.2315], ["C", 0.65, 0.05, 0.2315], ["C", 0.75, 0.75, 0.2315], ["C", 0.85, 0.45, 0.2315], ["C", 0.95, 0.15, 0.2315], ["C", 0.05, 0.85, 0.2315], ["C", 0.15, 0.55, 0.2315], ["Si", 0.1, 0.2, 0.1984], ["Si", 0.2, 0.9, 0.1984], ["Si", 0.3, 0.6, 0.1984], ["Si", 0.4, 0.3, 0.1984], ["Si", 0.5, 1.0, 0.1984], ["Si", 0.6, 0.7, 0.1984], ["Si", 0.7, 0.4, 0.1984], ["Si", 0.8, 0.1, 0.1984], ["Si", 0.9, 0.8, 0.1984], ["Si", 1.0, 0.5, 0.1984], ["C", 0.15, 0.05, 0.1653], ["C", 0.45, 0.15, 0.1653], ["C", 0.35, 0.45, 0.1653], ["C", 0.65, 0.55, 0.1653], ["C", 0.55, 0.85, 0.1653], ["C", 0.85, 0.95, 0.1653], ["C", 0.75, 0.25, 0.1653], ["C", 0.05, 0.35, 0.1653], ["C", 0.95, 0.65, 0.1653], ["C", 0.25, 0.75, 0.1653], ["Si", 0.0, 0.0, 0.1323], ["Si", 0.3, 0.1, 0.1323], ["Si", 0.2, 0.4, 0.1323], ["Si", 0.5, 0.5, 0.1323], ["Si", 0.4, 0.8, 0.1323], ["Si", 0.7, 0.9, 0.1323], ["Si", 0.6, 0.2, 0.1323], ["Si", 0.9, 0.3, 0.1323], ["Si", 0.8, 0.6, 0.1323], ["Si", 0.1, 0.7, 0.1323], ["C", 0.25, 0.25, 0.0992], ["C", 0.35, 0.95, 0.0992], ["C", 0.45, 0.65, 0.0992], ["C", 0.55, 0.35, 0.0992], ["C", 0.65, 0.05, 0.0992], ["C", 0.75, 0.75, 0.0992], ["C", 0.85, 0.45, 0.0992], ["C", 0.95, 0.15, 0.0992], ["C", 0.05, 0.85, 0.0992], ["C", 0.15, 0.55, 0.0992], ["Si", 0.1001, 0.2003, 0.0673], ["Si", 0.2037, 0.9024, 0.0645], ["Si", 0.3011, 0.6051, 0.0661], ["Si", 0.3964, 0.3, 0.0671], ["Si", 0.496, 0.9979, 0.0639], ["Si", 0.6038, 0.7007, 0.0642], ["Si", 0.7016, 0.3992, 0.0672], ["Si", 0.8, 0.0981, 0.0678], ["Si", 0.8962, 0.7988, 0.065], ["Si", 0.9973, 0.5023, 0.0663], ["C", 0.1468, 0.0551, 0.0328], ["C", 0.4373, 0.1531, 0.0316], ["C", 0.3477, 0.4514, 0.035], ["C", 0.6556, 0.544, 0.0321], ["C", 0.5547, 0.8491, 0.0276], ["C", 0.8483, 0.9541, 0.034], ["C", 0.7484, 0.2462, 0.0351], ["C", 0.0494, 0.351, 0.0347], ["C", 0.9449, 0.6473, 0.0297], ["C", 0.2579, 0.7537, 0.0292], ["Si", 0.999, 0.9933, 0.0017], ["Si", 0.2756, 0.129, 0.996], ["Si", 0.1936, 0.4185, 0.0028], ["Si", 0.5015, 0.4879, 0.004], ["Si", 0.4202, 0.7755, 0.9906], ["Si", 0.7026, 0.9307, 0.9964], ["Si", 0.5924, 0.2075, 0.0041], ["Si", 0.9043, 0.2823, 0.0044], ["Si", 0.8036, 0.5675, 0.9937], ["Si", 0.0995, 0.7056, 0.0005], ["Sr", 0.7584, 0.1142, 0.491], ["O", 0.6097, 0.8433, 0.6409], ["O", 0.7168, 0.2403, 0.4198], ["O", 0.7735, 0.551, 0.4999], ["Ti", 0.2494, 0.9754, 0.8275], ["O", 0.511, 0.2067, 0.7724], ["O", 0.6516, 0.5499, 0.4174], ["Sr", 0.494, 0.3366, 0.5953], ["O", 0.5503, 0.3482, 0.9774], ["O", 0.9186, 0.3569, 0.4436], ["O", 0.2232, 0.5263, 0.8309], ["O", 0.7716, 0.2842, 0.7319], ["Ti", 0.2036, 0.4844, 0.7755], ["O", 0.2877, 0.0005, 0.5149], ["Sr", 0.535, 0.711, 0.5748], ["O", 0.5362, 0.2117, 0.5201], ["Sr", 0.174, 0.6402, 0.6339], ["O", 0.8077, 0.7329, 0.8359], ["O", 0.1274, 0.8289, 0.6855], ["O", 0.818, 0.7192, 0.6859], ["Sr", 0.4436, 0.052, 0.9077], ["O", 0.0524, 0.8514, 0.977], ["O", 0.1096, 0.2101, 0.6117], ["Sr", 0.8761, 0.7983, 0.4918], ["O", 0.848, 0.9977, 0.8713], ["O", 0.9635, 0.8367, 0.6165], ["Sr", 0.968, 0.5321, 0.8432], ["O", 0.4574, 0.3249, 0.7086], ["O", 0.5926, 0.9283, 0.5385], ["Sr", 0.8864, 0.3389, 0.5977], ["O", 0.4334, 0.5465, 0.5343], ["Sr", 0.6817, 0.4058, 0.9091], ["O", 0.397, 0.8716, 0.8422], ["Ti", 0.6143, 0.3675, 0.7479], ["O", 0.2448, 0.0252, 0.7727], ["O", 0.8881, 0.0224, 0.6824], ["Sr", 0.3223, 0.6765, 0.8889], ["O", 0.3986, 0.098, 0.5898], ["Sr", 0.1122, 0.1611, 0.4876], ["O", 0.2405, 0.7462, 0.42], ["Ti", 0.9475, 0.8541, 0.6702], ["O", 0.5656, 0.2247, 0.8755], ["Ti", 0.9366, 0.4714, 0.4921], ["O", 0.3159, 0.4249, 0.6429], ["Sr", 0.741, 0.1898, 0.8269], ["O", 0.2465, 0.1224, 0.8598], ["O", 0.8735, 0.999, 0.788], ["Ti", 0.1666, 0.3113, 0.6535], ["O", 0.9519, 0.142, 0.977], ["O", 0.2367, 0.2864, 0.9756], ["Sr", 0.9006, 0.5051, 0.7129], ["O", 0.6479, 0.5602, 0.6258], ["O", 0.4233, 0.6781, 0.6772], ["Sr", 0.0287, 0.1481, 0.902], ["O", 0.9232, 0.0022, 0.5346], ["O", 0.4509, 0.6122, 0.9753], ["O", 0.9667, 0.9991, 0.4474], ["O", 0.3873, 0.464, 0.4198], ["Sr", 0.5483, 0.4318, 0.4858], ["Sr", 0.127, 0.9884, 0.5774], ["Sr", 0.679, 0.7777, 0.9027], ["O", 0.3866, 0.5726, 0.7604], ["O", 0.6321, 0.0775, 0.9757], ["O", 0.1827, 0.0574, 0.4183], ["O", 0.531, 0.5811, 0.8731], ["O", 0.6498, 0.4279, 0.798], ["O", 0.4314, 0.8342, 0.9448], ["Sr", 0.2698, 0.7164, 0.513], ["O", 0.7286, 0.9203, 0.4438], ["Sr", 0.298, 0.8095, 0.7362], ["Sr", 0.6604, 0.1149, 0.6855], ["O", 0.86, 0.4107, 0.976], ["O", 0.148, 0.5594, 0.9755], ["Sr", 0.5798, 0.6593, 0.8069], ["O", 0.5104, 0.8341, 0.4193], ["Ti", 0.4501, 0.0542, 0.5387], ["O", 0.7522, 0.6133, 0.95], ["O", 0.4305, 0.0222, 0.7108], ["Sr", 0.0077, 0.1319, 0.7408], ["Sr", 0.3734, 0.9337, 0.6438], ["O", 0.4506, 0.1519, 0.418], ["O", 0.2918, 0.7875, 0.5865], ["Sr", 0.4082, 0.3367, 0.8341], ["Ti", 0.6349, 0.6736, 0.6673], ["O", 0.0187, 0.5065, 0.7744], ["O", 0.892, 0.3265, 0.8721], ["O", 0.2414, 0.3051, 0.7729], ["O", 0.6205, 0.537, 0.7154], ["O", 0.2033, 0.1971, 0.6973], ["O", 0.1752, 0.3491, 0.444], ["O", 0.6959, 0.2055, 0.6175], ["O", 0.9484, 0.3277, 0.5259], ["Ti", 0.3583, 0.168, 0.7386], ["Ti", 0.9078, 0.8932, 0.8311], ["O", 0.0998, 0.8623, 0.8388], ["O", 0.2644, 0.0469, 0.9549], ["O", 0.203, 0.5252, 0.7118], ["O", 0.7776, 0.8747, 0.9581], ["Ti", 0.3862, 0.5085, 0.7027], ["Sr", 0.7636, 0.9832, 0.5934], ["O", 0.05, 0.6159, 0.5027], ["O", 0.9435, 0.6526, 0.4197], ["O", 0.0205, 0.4328, 0.6523]]}, "structure_after_r2scan": {"lattice_angstrom": [[8.708, 4.354, 0.0], [-4.354, 8.708, 0.0], [0.0, 0.0, 32.916]], "sites_fractional": [["Si", 0.0287, 0.0052, 0.4039], ["Si", 0.3141, 0.1061, 0.3913], ["Si", 0.2316, 0.4132, 0.4017], ["Si", 0.5138, 0.506, 0.3909], ["Si", 0.3853, 0.7963, 0.392], ["Si", 0.6681, 0.8891, 0.4006], ["Si", 0.5878, 0.1954, 0.3917], ["Si", 0.8747, 0.2904, 0.4036], ["Si", 0.8022, 0.6009, 0.3945], ["Si", 0.0992, 0.6997, 0.3956], ["C", 0.2553, 0.2604, 0.3643], ["C", 0.3486, 0.9502, 0.3608], ["C", 0.4493, 0.651, 0.3608], ["C", 0.5522, 0.3505, 0.3608], ["C", 0.6448, 0.0423, 0.3639], ["C", 0.7456, 0.752, 0.3648], ["C", 0.8517, 0.4441, 0.3663], ["C", 0.9495, 0.1483, 0.3697], ["C", 0.0502, 0.8544, 0.3661], ["C", 0.1547, 0.5484, 0.3656], ["Si", 0.099, 0.2035, 0.333], ["Si", 0.1967, 0.901, 0.33], ["Si", 0.2988, 0.5986, 0.3297], ["Si", 0.4002, 0.3029, 0.3292], ["Si", 0.4999, 0.9977, 0.3292], ["Si", 0.601, 0.7018, 0.3296], ["Si", 0.7041, 0.3989, 0.33], ["Si", 0.8012, 0.0964, 0.3328], ["Si", 0.8985, 0.8038, 0.3321], ["Si", 0.0025, 0.4963, 0.3322], ["C", 0.15, 0.05, 0.2976], ["C", 0.45, 0.15, 0.2976], ["C", 0.35, 0.45, 0.2976], ["C", 0.65, 0.55, 0.2976], ["C", 0.55, 0.85, 0.2976], ["C", 0.85, 0.95, 0.2976], ["C", 0.75, 0.25, 0.2976], ["C", 0.05, 0.35, 0.2976], ["C", 0.95, 0.65, 0.2976], ["C", 0.25, 0.75, 0.2976], ["Si", 0.0, 0.0, 0.2646], ["Si", 0.3, 0.1, 0.2646], ["Si", 0.2, 0.4, 0.2646], ["Si", 0.5, 0.5, 0.2646], ["Si", 0.4, 0.8, 0.2646], ["Si", 0.7, 0.9, 0.2646], ["Si", 0.6, 0.2, 0.2646], ["Si", 0.9, 0.3, 0.2646], ["Si", 0.8, 0.6, 0.2646], ["Si", 0.1, 0.7, 0.2646], ["C", 0.25, 0.25, 0.2315], ["C", 0.35, 0.95, 0.2315], ["C", 0.45, 0.65, 0.2315], ["C", 0.55, 0.35, 0.2315], ["C", 0.65, 0.05, 0.2315], ["C", 0.75, 0.75, 0.2315], ["C", 0.85, 0.45, 0.2315], ["C", 0.95, 0.15, 0.2315], ["C", 0.05, 0.85, 0.2315], ["C", 0.15, 0.55, 0.2315], ["Si", 0.1, 0.2, 0.1984], ["Si", 0.2, 0.9, 0.1984], ["Si", 0.3, 0.6, 0.1984], ["Si", 0.4, 0.3, 0.1984], ["Si", 0.5, 1.0, 0.1984], ["Si", 0.6, 0.7, 0.1984], ["Si", 0.7, 0.4, 0.1984], ["Si", 0.8, 0.1, 0.1984], ["Si", 0.9, 0.8, 0.1984], ["Si", 1.0, 0.5, 0.1984], ["C", 0.15, 0.05, 0.1653], ["C", 0.45, 0.15, 0.1653], ["C", 0.35, 0.45, 0.1653], ["C", 0.65, 0.55, 0.1653], ["C", 0.55, 0.85, 0.1653], ["C", 0.85, 0.95, 0.1653], ["C", 0.75, 0.25, 0.1653], ["C", 0.05, 0.35, 0.1653], ["C", 0.95, 0.65, 0.1653], ["C", 0.25, 0.75, 0.1653], ["Si", 0.0, 0.0, 0.1323], ["Si", 0.3, 0.1, 0.1323], ["Si", 0.2, 0.4, 0.1323], ["Si", 0.5, 0.5, 0.1323], ["Si", 0.4, 0.8, 0.1323], ["Si", 0.7, 0.9, 0.1323], ["Si", 0.6, 0.2, 0.1323], ["Si", 0.9, 0.3, 0.1323], ["Si", 0.8, 0.6, 0.1323], ["Si", 0.1, 0.7, 0.1323], ["C", 0.25, 0.25, 0.0992], ["C", 0.35, 0.95, 0.0992], ["C", 0.45, 0.65, 0.0992], ["C", 0.55, 0.35, 0.0992], ["C", 0.65, 0.05, 0.0992], ["C", 0.75, 0.75, 0.0992], ["C", 0.85, 0.45, 0.0992], ["C", 0.95, 0.15, 0.0992], ["C", 0.05, 0.85, 0.0992], ["C", 0.15, 0.55, 0.0992], ["Si", 0.1011, 0.1998, 0.0672], ["Si", 0.204, 0.9017, 0.0645], ["Si", 0.3012, 0.6046, 0.0661], ["Si", 0.3963, 0.3006, 0.0673], ["Si", 0.4959, 0.9979, 0.0637], ["Si", 0.603, 0.7007, 0.0639], ["Si", 0.7024, 0.3995, 0.0673], ["Si", 0.7997, 0.097, 0.0675], ["Si", 0.8961, 0.7983, 0.0649], ["Si", 0.9974, 0.5017, 0.0664], ["C", 0.1493, 0.0545, 0.0328], ["C", 0.4388, 0.1548, 0.0326], ["C", 0.3489, 0.4514, 0.0355], ["C", 0.6565, 0.544, 0.0327], ["C", 0.551, 0.8487, 0.0277], ["C", 0.8465, 0.9518, 0.0331], ["C", 0.7505, 0.2468, 0.0359], ["C", 0.0504, 0.3503, 0.0355], ["C", 0.9448, 0.6469, 0.0306], ["C", 0.2561, 0.7522, 0.0301], ["Si", 0.9997, 0.994, 0.0024], ["Si", 0.281, 0.1306, 0.9965], ["Si", 0.1941, 0.4183, 0.0038], ["Si", 0.5034, 0.4876, 0.0043], ["Si", 0.4129, 0.7726, 0.9911], ["Si", 0.6977, 0.9278, 0.9961], ["Si", 0.5941, 0.2108, 0.0056], ["Si", 0.9066, 0.2816, 0.005], ["Si", 0.8053, 0.5676, 0.9948], ["Si", 0.0987, 0.7047, 0.0012], ["Sr", 0.7946, 0.1054, 0.4872], ["O", 0.6629, 0.8402, 0.6443], ["O", 0.7146, 0.2423, 0.4204], ["O", 0.839, 0.5355, 0.4946], ["Ti", 0.3203, 0.9632, 0.831], ["O", 0.5829, 0.1809, 0.7793], ["O", 0.6542, 0.5519, 0.4178], ["Sr", 0.5875, 0.322, 0.6026], ["O", 0.553, 0.3486, 0.9781], ["O", 0.9292, 0.3043, 0.4493], ["O", 0.252, 0.5097, 0.8223], ["O", 0.8315, 0.2488, 0.7328], ["Ti", 0.2548, 0.4401, 0.7703], ["O", 0.3376, 0.0041, 0.5191], ["Sr", 0.5716, 0.7146, 0.5767], ["O", 0.5934, 0.2113, 0.5235], ["Sr", 0.258, 0.6082, 0.6403], ["O", 0.882, 0.7062, 0.8322], ["O", 0.1899, 0.8046, 0.6832], ["O", 0.8777, 0.6977, 0.6874], ["Sr", 0.4862, 0.0395, 0.9135], ["O", 0.0492, 0.8507, 0.9781], ["O", 0.2127, 0.1649, 0.6134], ["Sr", 0.8894, 0.7822, 0.4906], ["O", 0.9138, 0.9555, 0.8756], ["O", 0.9942, 0.8452, 0.6178], ["Sr", 0.9926, 0.4736, 0.8295], ["O", 0.5336, 0.2855, 0.7119], ["O", 0.6467, 0.9207, 0.5334], ["Sr", 0.99, 0.2864, 0.5924], ["O", 0.4907, 0.5748, 0.5257], ["Sr", 0.7271, 0.3946, 0.9088], ["O", 0.4709, 0.8723, 0.8499], ["Ti", 0.6841, 0.3314, 0.7531], ["O", 0.3193, 0.994, 0.7756], ["O", 0.9601, 0.9966, 0.6933], ["Sr", 0.3618, 0.6704, 0.8835], ["O", 0.5065, 0.0779, 0.594], ["Sr", 0.146, 0.1578, 0.4896], ["O", 0.2468, 0.7488, 0.4193], ["Ti", 0.0058, 0.8368, 0.672], ["O", 0.6117, 0.2099, 0.8791], ["Ti", 0.0149, 0.4749, 0.4862], ["O", 0.3986, 0.3947, 0.6485], ["Sr", 0.7897, 0.1481, 0.8335], ["O", 0.3011, 0.1141, 0.8609], ["O", 0.9601, 0.9854, 0.7946], ["Ti", 0.2523, 0.2748, 0.6552], ["O", 0.9545, 0.1417, 0.9778], ["O", 0.2364, 0.2868, 0.9766], ["Sr", 0.9408, 0.4603, 0.7036], ["O", 0.6909, 0.5596, 0.6257], ["O", 0.4962, 0.6583, 0.6848], ["Sr", 0.0847, 0.1286, 0.9048], ["O", 0.9698, 0.0508, 0.5395], ["O", 0.454, 0.612, 0.9762], ["O", 0.9868, 0.9778, 0.4501], ["O", 0.3879, 0.4616, 0.4202], ["Sr", 0.6145, 0.431, 0.4873], ["Sr", 0.169, 0.9527, 0.5763], ["Sr", 0.733, 0.7623, 0.8951], ["O", 0.4715, 0.5046, 0.7657], ["O", 0.6335, 0.0799, 0.9783], ["O", 0.1847, 0.0642, 0.4186], ["O", 0.5764, 0.5629, 0.8677], ["O", 0.7499, 0.4033, 0.8004], ["O", 0.4043, 0.827, 0.9456], ["Sr", 0.3249, 0.7273, 0.5034], ["O", 0.7451, 0.9137, 0.4415], ["Sr", 0.3487, 0.7775, 0.7376], ["Sr", 0.7308, 0.0795, 0.6878], ["O", 0.8627, 0.4112, 0.9775], ["O", 0.1471, 0.5585, 0.9774], ["Sr", 0.6554, 0.6279, 0.8019], ["O", 0.5153, 0.8373, 0.4196], ["Ti", 0.5091, 0.051, 0.5401], ["O", 0.7617, 0.6148, 0.9509], ["O", 0.5044, 0.9862, 0.7162], ["Sr", 0.0803, 0.1323, 0.7472], ["Sr", 0.4042, 0.9477, 0.6485], ["O", 0.4504, 0.1517, 0.4181], ["O", 0.3414, 0.7786, 0.5927], ["Sr", 0.4605, 0.3256, 0.8355], ["Ti", 0.6904, 0.6719, 0.6677], ["O", 0.0721, 0.4059, 0.7629], ["O", 0.9369, 0.2969, 0.8751], ["O", 0.3116, 0.2645, 0.7738], ["O", 0.6841, 0.5038, 0.7174], ["O", 0.2851, 0.1563, 0.6979], ["O", 0.1577, 0.3963, 0.444], ["O", 0.7856, 0.2017, 0.6239], ["O", 0.0606, 0.3623, 0.5261], ["Ti", 0.4347, 0.1352, 0.7425], ["Ti", 0.9874, 0.8652, 0.8341], ["O", 0.18, 0.8404, 0.8443], ["O", 0.2805, 0.0543, 0.9545], ["O", 0.2838, 0.5217, 0.7167], ["O", 0.7492, 0.8777, 0.9541], ["Ti", 0.4782, 0.4786, 0.7088], ["Sr", 0.7982, 0.9824, 0.5923], ["O", 0.0965, 0.6424, 0.4949], ["O", 0.9488, 0.6511, 0.4188], ["O", 0.1042, 0.3918, 0.6518]]}, "definitions": "The barrier for holes is the channel's valence edge less the insulator's, and that for electrons is the insulator's conduction edge less the channel's. By our own rule, the glass's valence edge passes over one filled level for every 20 anions, which in oxides usually puts it 0.2 to 0.7 eV under the highest, and with nitrogen can put it further. Its conduction edge passes over up to as many empty levels that are spread over fewer than ten atoms.", "run_times": ["r²SCAN and HSE06 on the channel's crystal in our DFT code (8 atoms): 9 s on 16 vCPUs (AMD EPYC).", "melt, quench and vibrations of the glass with PET-MAD, 6 runs (101 atoms): 1,499 to 1,997 s each on 4 vCPUs (AMD EPYC).", "r²SCAN relaxation of the glass in our DFT code, 6 runs (101 atoms): 167 to 757 s each on 16 vCPUs (AMD EPYC, Intel Xeon).", "levels of the glass in our DFT code, once with HSE06 and twice with dielectric-dependent PBE0, 6 runs (101 atoms): 287 to 1,269 s each on 16 vCPUs (AMD EPYC, Intel Xeon).", "melt and quench of the insulator on the channel with PET-MAD, 10 runs (233 atoms): 551 to 1,121 s each on 16 vCPUs (AMD EPYC, Intel Xeon).", "r²SCAN relaxation of the stack in our DFT code, 10 runs (233 atoms): 143 to 611 s each on 16 vCPUs (AMD EPYC, Intel Xeon)."]}